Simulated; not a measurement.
{"formula": "Na2In2Se3S", "space_group": "C2", "property": "Bader charges", "method": {"name": "r²SCAN+rVV10, with Bader's analysis of the density", "program": "our DFT code", "known_error": "In our tests on over 100 crystals, our DFT code's and VASP's mean charges of an element differed by 0.01 e in the median, and by about 0.3 e at most, in perchlorates, where our DFT code's match a calculation with all the electrons."}, "notes": ["A Bader charge is not an oxidation state: in a salt it's usually smaller, and in an alloy it also counts how the atoms share the space.", "Our own script averages the atoms' charges, and gives any maximum of the density on a bond between two like atoms of a non-metal or metalloid to those atoms.", "The remaining notes are on the crystal's structure and ground state.", "The gap in r²SCAN+rVV10 is typically 20 to 30% too narrow, by our tests."], "structure": {"cell": {"a": 11.921, "b": 6.788, "c": 6.721, "beta": 123.3}, "sites": [["Na", "4c", 0.1143, 0, 0.8552], ["In", "4c", 0.1234, 0.5148, 0.3775], ["Se", "2a", 0, 0.2973, 0], ["Se", "4c", 0.2501, 0.2641, 0.7202], ["S", "2b", 0, 0.7199, 0.5]], "relaxed_in": "r²SCAN+rVV10", "starting_structure": "a calculated one from the Open Quantum Materials Database"}, "values": {"mean_charges_e": {"Na": 0.86, "In": 1.21, "Se": -1.01, "S": -1.11}, "mean_basin_volumes_Å3": {"Na": 10.7, "In": 20.4, "Se": 42.5, "S": 37.7}}, "ground_state": {"method": "r²SCAN+rVV10", "program": "our DFT code", "energy_above_hull_meV_per_atom": 49, "magnetic_order": "none"}, "run_times": {"this_property": ["Our DFT code, r²SCAN+rVV10 single point with Bader charges (8 atoms, 180 k-points): 36 s on 4 vCPUs (Intel Xeon)."]}}